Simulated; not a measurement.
{"step": "CNC(CH3)NC* → CNC(CH2)NC* + H*", "face": "Ni(111)", "about": "Part of a network of reactions for the thermal atomic layer deposition of Ni on itself. The slab was cut from the crystal at rev-vdW-DF2's lattice (a = 3.497 Å), and is 6.1 Å thick, with its lowest 50% of atoms held. It's a magnet in rev-vdW-DF2, with up to 0.7 μB on an atom, and the learned potentials that proposed its structures take no spin. In rev-vdW-DF2's tests of this slab with Cl, CO and an adatom, a finer k-mesh than the energies' moved an energy of adsorption by up to 0.01 eV (0.8%), a wider cell (where the site was the same) by 0.007 eV (0.4%), and more held layers by 0.01 eV (0.6%), where the percentages are of those energies' mean size. r²SCAN+rVV10 makes the clean slab a stronger magnet than rev-vdW-DF2 does (0.81 μB an atom against 0.65), and can stand apart on it: counted from CH₄ and H₂, it puts a C atom 0.48 eV higher, against at most 0.13 on the pure metals without spin.", "method": "Plane-wave PAW DFT in our DFT code. rev-vdW-DF2 made the structures and vibrations, from starts that learned potentials proposed, and r²SCAN+rVV10, optB88-vdW and RPBE are single points on those structures. optB88-vdW is close kin to rev-vdW-DF2, so their agreement shows little, and RPBE has no dispersion, so it binds large fragments too weakly. A star marks what is adsorbed. Each fragment is alone in its cell on a clean face, where a film that grows is crowded and rough. Energies are electronic, with no zero-point energy unless they say so. The slab is Ni64, with its lowest 32 atoms held, in a cell of 0.85 nm² by 25 Å, with a dipole correction. Its k-mesh is 2×2 shifted for structures and 3×3 shifted for energies, which are extrapolated from a Gaussian smearing of 0.2 eV. Each energy had a search for lower electronic states. rev-vdW-DF2's also tested for a magnet, and the other methods have spin only where it found one. Wavenumbers are with the slab held still, so by the reduced mass the stretch of a bond to one of its atoms is too low, by up to about half where that atom is much the lighter. Reactants and products are each at their lowest found, and apart, from runs that aren't among those timed here. Atoms count as bonded within 1.22 times the sum of their covalent radii plus 0.1 Å, and hollows of different stacking aren't told apart.", "search": "The learned potential PET-MAD began 18 scans and 40 guesses with the bonds half made, and refined the lowest, which it also tried at 24 other places. Another learned potential climbed from 32 copies of the lowest tops. DFT tried 3 of the lowest paths, and a lower one may exist. Moves between sites and conformers are taken to be faster than the step. One calculator jumped between all these structures, which is the likely cause of any warning on its trajectory's energy.", "known_errors": ["Against 15 barriers of small molecules on Ru, Rh, Ir and NiAl, derived from measurements (three are those of functionals that match molecular beams, one of them RPBE), the mean absolute error was 0.41 eV (46% of the mean size) in rev-vdW-DF2, 0.50 (55%) in r²SCAN+rVV10, 0.35 (39%) in optB88-vdW and 0.16 (18%) in RPBE. On average rev-vdW-DF2 put the 7 from the gas 0.56 eV (77%) too low, the 5 splittings on the surface 0.29 eV (31%) too low and the 3 recombinations 0.28 eV (22%) too high. In rev-vdW-DF2, 29 differences between them of over 0.2 eV (0.87 on average) were 58% off, and 86% had the right sign. So rev-vdW-DF2 missed our pass mark (0.2 eV and 25%, with differences under 50% off and 85% right in sign). RPBE met it. Trends between faces are barely tested. No measured case had a halogen, a precursor or a large ligand, or was on Mo or a silicide.", "A random 162 steps were searched again on PET-MAD alone, about three times as hard and from another seed. In rev-vdW-DF2 its top was over 0.1 eV lower (about 14% of a typical barrier) in 24, and that much higher in 11. Only 10 of the lower ones were converged saddles that lead to the products, and those were at most 0.5 eV lower.", "As a test of the program alone, VASP made r²SCAN+rVV10 single points on the same structures for 1099 steps of smaller fragments without spin. Its barriers differed from our DFT code's by a mean 0.004 eV (0.6% of their mean size), and by at most 0.03."], "outcome": "The top is a saddle that was converged on DFT's forces, with a negative curvature along its mode. DFT relaxations from its two sides gave the structures before and after it. Those could stop at 0.05 eV/Å, so either may be a shelf and no true minimum.", "top_above_the_reactants_eV": {"rev-vdW-DF2": 1.73, "r²SCAN+rVV10": 1.79, "optB88-vdW": 1.74, "RPBE": 2.08, "range": "0.35 eV, 19% of their mean size (0.06 eV without RPBE)"}, "reaction_energy_eV": {"rev-vdW-DF2": 0.64, "r²SCAN+rVV10": 0.63, "optB88-vdW": 0.65, "RPBE": 0.76, "range": "0.13 eV, 19% of their mean size (0.02 eV without RPBE)", "signs": "agree"}, "rates": {"about": "By transition-state theory, at kT/h over the highest in free energy of the top and the two sides, with no tunnelling, diffusion or count of equivalent paths. Where two fragments meet, a constant is per site, and is to be multiplied by both coverages. The adsorbate's atoms vibrate harmonically on a rigid slab, with imaginary modes and those under 50 cm⁻¹ raised to that, which understates the entropy of what is loosely bound.", "°C": [200, 300, 400], "forward": {"rev-vdW-DF2_zero_point_change_to_the_top_eV": -0.21, "rev-vdW-DF2_prefactor_over_the_top_at_300_°C_per_s": "1.4e+12", "log10_rate_constant_per_s": {"rev-vdW-DF2": [-4.0, -1.2, 0.9], "r²SCAN+rVV10": [-4.7, -1.7, 0.4], "optB88-vdW": [-4.2, -1.3, 0.8], "RPBE": [-7.8, -4.3, -1.7], "range": [3.8, 3.1, 2.6], "range_without_RPBE": [0.7, 0.5, 0.5]}}, "backward": {"rev-vdW-DF2_zero_point_change_to_the_top_eV": -0.08, "rev-vdW-DF2_prefactor_over_the_top_at_300_°C_per_s": "3.7e+12", "log10_rate_constant_per_s": {"rev-vdW-DF2": [1.7, 3.6, 5.0], "r²SCAN+rVV10": [1.0, 3.1, 4.5], "optB88-vdW": [1.7, 3.7, 5.0], "RPBE": [-0.7, 1.6, 3.3], "range": [2.4, 2.1, 1.7], "range_without_RPBE": [0.7, 0.6, 0.5]}}}, "in_rev-vdW-DF2": {"apart": {"CNC(CH3)NC*": "C to 3 Ni (×2)", "CNC(CH2)NC*": "C to 3 Ni (×2)", "H*": "H to 3 Ni"}, "along_the_path": {"before": {"eV_against_the_top_on_the_structures_mesh": -1.65, "parting_C4–H5_Å": 1.1, "bonded": "C to 3 Ni (×2)"}, "top": {"eV_against_the_top_on_the_structures_mesh": 0.0, "parting_C4–H5_Å": 1.83, "bonded": "C to 3 Ni (×2); H to 1 Ni"}, "after": {"eV_against_the_top_on_the_structures_mesh": -0.98, "parting_C4–H5_Å": 4.34, "bonded": "C to 3 Ni (×2); H to 3 Ni"}}, "at_the_top": {"bonds_to_the_slab_Å": {"C1–Ni(s)": [1.84, 1.95, 1.97], "H5–Ni(s)": [1.6], "C9–Ni(s)": [1.84, 1.95, 1.96]}, "own_bonds_Å": {"C1–N2": 1.27, "N2–C3": 1.38, "C3–C4": 1.38, "C4–H6": 1.09, "C4–H7": 1.09, "C3–N8": 1.38, "N8–C9": 1.27}, "bader_charge_e": -0.82, "bader_charges_e": {"C1": 0.33, "N2": -1.19, "C3": 0.83, "C4": -0.01, "H5": -0.06, "H6": 0.07, "H7": 0.07, "N8": -1.19, "C9": 0.33}, "work_function_eV": {"clean": 5.33, "with_it": 5.16}, "d_band_centre_of_the_bonded_atoms_when_clean_eV": -1.46, "moment_of_the_cell_μB": {"clean": 41.45, "with_it": 38.94}, "largest_move_of_a_slab_atom_Å": 0.13, "wavenumbers_cm-1": "422i 126 127 178 253 263 349 361 416 427 445 482 533 558 649 695 782 883 929 1027 1167 1357 1479 1501 1578 3080 3184", "structure_Å": "C1 0.00 0.00 1.33; N2 -0.45 -0.42 2.43; C3 -0.33 -1.73 2.87; C4 -1.45 -2.38 3.36; H5 -1.99 -2.69 1.64; H6 -1.38 -3.42 3.66; H7 -2.32 -1.79 3.66; N8 0.74 -2.49 2.43; C9 1.33 -2.31 1.33; Ni(s) 1.33 -0.78 0.13; Ni(s) 0.10 1.38 0.12; Ni(s) -1.21 -0.76 -0.03; Ni(s) -2.38 -2.92 0.11; Ni(s) 2.59 -2.92 0.12; Ni(s) 0.08 -2.98 -0.02"}}, "run_times": ["a search for a fragment's poses with the learned potential PET-MAD (73 atoms): 825 s on 16 vCPUs (Intel Xeon).", "a search for a step's saddles with the learned potential PET-MAD (73 atoms): 561 s on 16 vCPUs (Intel Xeon).", "rev-vdW-DF2 search for a saddle and its ends in our DFT code, with the learned potential PET-MAD choosing the steps (73 atoms): 1,371 s on 16 vCPUs (AMD EPYC).", "rev-vdW-DF2 relaxation of a slab in our DFT code (64 atoms): 78 s on 16 vCPUs (AMD EPYC).", "rev-vdW-DF2 single point on a slab in our DFT code, with a search for lower electronic states, 3 runs (64 to 73 atoms): 123 to 237 s each on 16 vCPUs (AMD EPYC).", "r²SCAN+rVV10 single point on a slab in our DFT code, with a search for lower electronic states, 2 runs (64 to 73 atoms): 405 to 859 s each on 16 vCPUs (AMD EPYC).", "optB88-vdW single point on a slab in our DFT code, with a search for lower electronic states, 2 runs (64 to 73 atoms): 251 to 463 s each on 16 vCPUs (AMD EPYC, Intel Xeon).", "RPBE single point on a slab in our DFT code, with a search for lower electronic states, 2 runs (64 to 73 atoms): 164 to 187 s each on 16 vCPUs (AMD EPYC, Intel Xeon).", "searches for saddles and their ends with a learned potential, and not DFT (73 atoms): 17 s on one shared H100.", "rev-vdW-DF2 force constants of an adsorbate by finite differences in our DFT code, 2 runs (73 atoms): 789 to 1,468 s each on 16 vCPUs (Intel Xeon)."]}